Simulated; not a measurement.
{"formula": "Cu2CdSnTe2S2", "space_group": "Fmm2", "property": "Seebeck coefficient against doping and temperature", "of": {"carriers": "holes"}, "method": {"name": "Boltzmann equation at a constant relaxation time, on HSE06's bands with spin–orbit coupling", "program": "The DFT code and BoltzTraP2 26.3.1", "known_error": "In our tests on five undoped semimetals at 300 K, it had the wrong sign in two, and missed the measured coefficients by 8 to 79 μV/K, while it gave another, Fe₂VAl, a false gap of about 1 eV. In later tests with the DFT code on ScAs and WSi₂, whose bands overlap by over 1 eV, it had the right signs, and missed their small coefficients by up to 7 μV/K. In our tests on 16 doped crystals with gaps under 1 eV in r²SCAN, it missed 66 measured coefficients by 20 μV/K in the median, and nine in ten by under 70. Our tests had bands that were fitted to HSE06's levels at fewer k-points."}, "notes": ["Each mass is that of one parabolic band with as many holes and the same conductivity or Seebeck coefficient. Those are of the holes alone, and count the undoped crystal's own among them.", "The values without an axis are for grains of all orientations side by side.", "While one sign of carrier conducts, the coefficient depends on how the relaxation time changes with energy, and not on its length. The second set of values has scattering in proportion to the density of states, which in doped crystals missed measurements by more, nearly always falling short, and sometimes had the wrong sign.", "Doping only moves the Fermi level in the static crystal's bands, which is crude at 10²¹ per cm³. Phonon drag and polarons are left out, and whether the crystal can be so doped or so heated isn't calculated.", "The remaining notes are on the crystal's structure and ground state.", "r²SCAN+rVV10 puts Cu's and Ag's filled d levels too high, so such a compound's gap is typically 0.6 to 1.1 eV too narrow, and can close."], "caution": "Some of these results are doubtful; see the notes after them.", "values": {"net_doping_per_cm3": [1e+18, 1e+19, 1e+20, 1e+21], "seebeck_coefficient_microvolt_per_K": {"300 K": [414, 230, 102, 58], "600 K": [523, 360, 195, 96], "900 K": [-7, 404, 266, 125]}, "seebeck_coefficient_with_scattering_by_density_of_states_microvolt_per_K": {"300 K": [332, 147, 37, 11], "600 K": [293, 249, 91, 28], "900 K": [-281, 136, 144, 48]}, "seebeck_coefficient_by_axis_microvolt_per_K": {"a": {"300 K": [418, 232, 101, 62], "600 K": [542, 363, 197, 99], "900 K": [201, 431, 269, 126]}, "b": {"300 K": [384, 201, 91, 58], "600 K": [413, 341, 190, 111], "900 K": [-327, 280, 279, 163]}, "c": {"300 K": [415, 233, 106, 39], "600 K": [497, 357, 187, 73], "900 K": [-156, 357, 247, 104]}}, "conductivity_over_relaxation_time_1e18_per_ohm_m_s": {"300 K": [0.065, 0.62, 5.1, 37], "600 K": [0.053, 0.51, 4.6, 36], "900 K": [0.18, 0.46, 4.1, 34]}, "conductivity_over_relaxation_time_by_axis_1e18_per_ohm_m_s": {"a": {"300 K": [0.14, 1.3, 11, 85], "600 K": [0.12, 1.1, 10, 82], "900 K": [0.28, 1.0, 9.2, 77]}, "b": {"300 K": [0.018, 0.16, 0.99, 7.4], "600 K": [0.013, 0.11, 0.92, 7.3], "900 K": [0.11, 0.11, 0.85, 7.6]}, "c": {"300 K": [0.038, 0.36, 3.1, 19], "600 K": [0.032, 0.3, 2.8, 18], "900 K": [0.15, 0.27, 2.3, 16]}}, "undoped_seebeck_coefficient_microvolt_per_K": {"300 K": -442, "600 K": -237, "900 K": -162}, "undoped_seebeck_coefficient_with_scattering_by_density_of_states_microvolt_per_K": {"300 K": -840, "600 K": -428, "900 K": -294}, "undoped_seebeck_coefficient_by_axis_microvolt_per_K": {"a": {"300 K": -29, "600 K": 8, "900 K": 29}, "b": {"300 K": -810, "600 K": -501, "900 K": -376}, "c": {"300 K": -680, "600 K": -367, "900 K": -268}}, "undoped_conductivity_over_relaxation_time_1e18_per_ohm_m_s": {"300 K": 3.5e-05, "600 K": 0.018, "900 K": 0.2}, "undoped_conductivity_over_relaxation_time_by_axis_1e18_per_ohm_m_s": {"a": {"300 K": 4.3e-05, "600 K": 0.023, "900 K": 0.27}, "b": {"300 K": 2.5e-05, "600 K": 0.013, "900 K": 0.15}, "c": {"300 K": 3.6e-05, "600 K": 0.017, "900 K": 0.18}}, "undoped_carriers_of_each_sign_per_cm3": {"300 K": 140000000000000.0, "600 K": 9.2e+16, "900 K": 1.3e+18}, "fermi_level_below_the_valence_band_top_eV": {"300 K": [-0.05, 0.01, 0.12, 0.32], "600 K": [-0.18, -0.06, 0.08, 0.3], "900 K": [-0.3, -0.17, 0.02, 0.28]}, "conductivity_mass_in_electron_masses": {"300 K": [0.44, 0.45, 0.55, 0.76], "600 K": [0.54, 0.55, 0.61, 0.79], "900 K": [0.65, 0.65, 0.68, 0.84]}, "seebeck_mass_in_electron_masses": {"300 K": [0.54, 0.57, 0.79, 2.0], "600 K": [0.8, 0.82, 0.99, 1.7], "900 K": [null, 1.1, 1.2, 1.6]}, "highest_power_factor_over_relaxation_time_1e10_W_per_m_K2_s": {"300 K": 12, "600 K": 33, "900 K": 53}, "doping_at_that_power_factor_per_cm3": {"300 K": 1e+21, "600 K": 1e+21, "900 K": 9e+20}, "seebeck_coefficient_at_that_power_factor_microvolt_per_K": {"300 K": 58, "600 K": 97, "900 K": 132}, "with_a_coefficient_of_at_least_100_microvolt_per_K": {"highest_power_factor_over_relaxation_time_1e10_W_per_m_K2_s": {"300 K": 5.3, "600 K": 33}, "doping_at_that_power_factor_per_cm3": {"300 K": 1e+20, "600 K": 9e+20}, "seebeck_coefficient_at_that_power_factor_microvolt_per_K": {"300 K": 100, "600 K": 101}}, "gap_of_these_bands_eV": 0.53}, "structure": {"cell": {"a": 8.31, "b": 8.333, "c": 11.581}, "sites": [["Cu", "8b", 0.25, 0.25, 0], ["Cd", "4a", 0, 0, 0.2059], ["Sn", "4a", 0, 0, 0.7189], ["Te", "8c", 0, 0.247, 0.3694], ["S", "8d", 0.2372, 0, 0.5879]], "relaxed_in": "r²SCAN+rVV10", "starting_structure": "a calculated one from the Open Quantum Materials Database"}, "ground_state": {"method": "r²SCAN+rVV10", "program": "dft", "energy_above_hull_meV_per_atom": 58, "magnetic_order": "none"}, "notes_on_the_results": {"notes": ["HSE06's levels were calculated at every k-point. A rough fit to them, from r²SCAN's bands, served only to choose the first of those k-points.", "The bands have a gap of 0.53 eV. HSE06 was made self-consistent on a thin k-mesh, which can widen a narrow gap by about 0.05 eV.", "Within 0.3 eV of their top, the valence bands have maxima at Γ (one valley), at the zone-boundary point k = (1, 0, 0) (one valley, 0.24 eV lower) and at Γ (one valley, in one spin–orbit branch, 0.30 eV lower). Here k is in the reciprocal axes of the conventional cell. Valleys with a barrier of under 15 meV between them count as one. Where the coupling parts the spins, a valley that is named for a point may lie beside it. Where two bands cross, the interpolation can make the crossing look like a valley.", "The sums count the calculated bands' states within 1.2 eV of the band edges, with BoltzTraP2's limit on the Fermi function's argument (fd._FD_XMAX) set to 60. For the second set, our script finds the mean squared velocity at each energy in bins of 0.005 meV, on up to eight randomly shifted k-meshes.", "BoltzTraP2 interpolated the bands from 278 k-points that symmetry leaves distinct, and misses further points near the edges by about 1 meV. As a check, the sums were repeated with those further points in the interpolation, with other random shifts. That changes the given tables of Seebeck coefficients and conductivities by 5% or less, with a coefficient's size taken as at least 86 μV/K and at most 500. A Seebeck mass is also null where the coefficient is under 10 μV/K in size.", "If the real crystal has a gap, even HSE06 may leave it too narrow or closed, since the structure was relaxed without one, which can move the bonds that set it.", "The undoped crystal's own electrons and holes change the coefficient by 10 μV/K or more up to 10¹⁸ per cm³ at 600 K and up to 10¹⁹ at 900 K, and the second set's often at heavier doping and lower temperature too. Those values, of which some even have their sign reversed, hang on the gap, and on giving electrons and holes the same relaxation time.", "The undoped values hang on the gap, and the coefficient above all on the assumption that electrons and holes have the same relaxation time. At 300 and 600 K they hold only for a perfect crystal, since a real one's defects can outnumber so few carriers.", "The highest power factor is sought among the dopings of 10¹⁷ to 10²¹ per cm³ that give the coefficient the carriers' own sign, and leave the Fermi level within 0.5 eV of the gap. At 300 K it is still rising at one of those limits. At 300 and 600 K its coefficient is under 100 μV/K in size, so the carriers' own conduction of heat would leave a poor thermoelectric."]}, "run_times": {"this_property": ["r²SCAN single point, 2 runs (8 atoms): 5 s (4×4×4 k-mesh) and 51 s (432 k-points) on 4 vCPUs.", "r²SCAN single point with band energies, 3 runs (8 atoms, 245 k-points): from 12 s (bands at 11 k-points) to 50 s (bands at 183 k-points) on 4 vCPUs, summing to 88 s.", "r²SCAN+SOC single point with band energies, 5 runs (8 atoms, 245 k-points): from 21 s (bands at 7 k-points) to 48 s (bands at 120 k-points) on 16 vCPUs (AMD EPYC), summing to 2.8 min.", "Gaussian-process model of a hybrid's correction to the bands, 4 runs: 1 to 2 s each on 4 vCPUs (AMD EPYC), summing to 7 s.", "HSE06+SOC single point with band energies, 3 runs (8 atoms, 16 k-points, light settings): from 2.0 min (bands at 15 k-points) to 2.7 min (bands at 19 k-points) on 16 vCPUs (AMD EPYC), summing to 6.8 min.", "HSE06+SOC single point with band energies, 3 runs (8 atoms, 16 k-points, light settings): from 2.9 min (bands at 16 k-points) to 28 min (bands at 149 k-points) on 16 vCPUs (Intel Xeon), summing to 52 min.", "BoltzTraP2, band interpolation and Boltzmann transport, 2 runs (8 atoms, 8 bands): 29 s (310 irreducible k-points) and 43 s (278 irreducible k-points) on 4 vCPUs (Intel Xeon).", "BoltzTraP2, band interpolation and search for valleys (8 atoms, 8 bands, 278 irreducible k-points): 24 s on 4 vCPUs (Intel Xeon).", "Together these used 17 vCPU-hours."]}}